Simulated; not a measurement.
{"formula": "NaMnBr3", "space_group": "R-3", "property": "relaxed structure and formation energy", "method": {"name": "r²SCAN+U+rVV10 (U = 1.7 eV on Mn)", "program": "dft", "known_error": "On oxides and halides with a U in our tests, it missed measured formation enthalpies by 0.03 eV per atom and volumes by 2% on average. Its competing phases and elements may have used any of our builds. Put on one zero, their energies agreed within 0.13 meV per atom in nine of ten, but about one magnetic run in fifty ended in another state."}, "notes": ["A learned potential took the relaxation's first steps, and DFT finished it. No distortion of lower symmetry was looked for, except any that an order of spins or orbitals brings, so the crystal may be unstable against one.", "The hull is built from a list of measured and predicted phases of these elements, in the same method. Most of those were relaxed by a learned potential and then loosely by DFT, which in a few left the potential's cell as it was.", "The energies of the metals with a U, and of O₂, F₂ and Cl₂, each have a shift that is fitted to measured formation enthalpies.", "The formation energy is relative to bcc Na, Mn's fitted energy and solid Br₂.", "Its gap is called direct or indirect in the zone of the magnetic cell, which is twice as large as the crystal's primitive cell and folds its bands.", "In our tests on five chlorides and bromides, the gap in r²SCAN with a U was up to 1.5 eV too narrow.", "r²SCAN+U+rVV10 can choose the wrong magnetic order, or give one to a crystal that really has none."], "structure": {"cell": {"a": 6.927, "c": 19.562}, "sites": [["Na", "6c", 0, 0, 0.1496], ["Mn", "6c", 0, 0, 0.3386], ["Br", "18f", 0.008, 0.3653, 0.9216]], "relaxed_in": "r²SCAN+U+rVV10 (U = 1.7 eV on Mn)", "before_relaxation": {"source": "a calculated one, made by putting other elements into a structure from the Materials Project or the Crystallography Open Database and relaxing it with the learned potential PET-OMat", "space_group": "R-3", "cell": {"a": 7.05, "c": 19.894}, "sites": [["Na", "6c", 0, 0, 0.1462], ["Mn", "6c", 0, 0, 0.3381], ["Br", "18f", 0.0078, 0.3718, 0.9232]]}}, "values": {"formation_energy_eV_per_atom": -1.453, "energy_above_hull_meV_per_atom": 23, "band_gap_eV": 4.12, "gap_is_direct": false, "least_direct_gap_eV": 4.15, "density_g_per_cm3": 3.89, "volume_Å3_per_atom": 27.1, "magnetic_order": "antiferromagnetic", "kind_of_order_is_decided_in_this_method": true, "net_moment_μB_per_formula_unit": 0.0, "dimensions_of_bonding": 3, "is_polar": false, "nearest_neighbours_Å": {"Mn–Br": 2.68, "Na–Br": 2.86}, "neighbours": {"Na": "6 Br (3 at 2.86 and 3 at 3.00 Å) [NaBr₆ octahedron, angles 78 to 98°]", "Mn": "6 Br (3 at 2.68 and 3 at 2.72 Å) [MnBr₆ octahedron, angles 84 to 94°]", "Br": "2 Mn at 2.68 and 2.72 Å and 2 Na at 2.86 and 3.00 Å"}, "shortest_distances_of_other_pairs_Å": {"Na–Mn": 3.7}, "lowest_mixture_of_other_formulas": [{"formula": "MnBr2", "space_group": "P-3m1", "share_of_atoms": 0.6, "formation_energy_eV_per_atom": -1.259, "structure_is_from": "the Materials Project"}, {"formula": "NaBr", "space_group": "Fm-3m", "share_of_atoms": 0.4, "formation_energy_eV_per_atom": -1.8, "structure_is_from": "the Materials Project"}], "energy_above_that_mixture_meV_per_atom": 23}, "notes_on_the_results": {"notes": ["Through its 6 Br, Na shares a face with 1 Mn, edges with 3 Na, and corners with 9 Mn. Through its 6 Br, Mn shares a face with 1 Na, edges with 3 Mn, and corners with 9 Na.", "Another structure of this formula, one built by analogy with a form of KMnBr₃, in space group Pnma, lies 11 meV per atom above the crystal.", "The relaxed crystal is itself among the listed phases, one built by analogy.", "Occupations of the d shells' natural orbitals, out of 1 for each spin, with U = 1.7 eV on Mn: Mn, majority 1.00 × 5 and minority 0.10 × 2, 0.02 × 3."]}, "run_times": {"relaxation_and_ground_state": ["r²SCAN+U+rVV10 single point, 7 runs (spin-polarised): from 9 s (10 atoms, 25 k-points, light settings) to 17 s (20 atoms, 16 k-points, light settings) on 4 vCPUs (Intel Xeon), summing to 90 s.", "r²SCAN+U+rVV10 single point, 7 runs (spin-polarised): from 4 s (20 atoms, 16 k-points, light settings) to 38 s (40 atoms, 16 k-points, light settings) on 16 vCPUs, summing to 1.9 min.", "r²SCAN+U+rVV10 relaxation (10 atoms, 50 k-points, spin-polarised, 5 steps): 6 s on 16 vCPUs (Intel Xeon).", "r²SCAN+U+rVV10 single point with band energies, 2 runs (20 atoms, 98 k-points, spin-polarised): 14 s (bands at 41 k-points) and 48 s (bands at 34 k-points) on 16 vCPUs.", "Together these used 55 vCPU-minutes."]}}